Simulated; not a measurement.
{"formula": "Er4Rh7Ge6", "space_group": "Im-3m", "property": "orbital make-up of the electronic states", "method": {"name": "r²SCAN, with Löwdin's projections of the states", "program": "our DFT code", "known_error": "In our tests on 61 crystals, our DFT code and VASP agreed within 0.05 eV on a centre and 1 point on a share nine times in ten, but another choice of orbitals often changes a share by 10 to 60% of itself, and typically moves a centre by 0.1 eV, or by 0.3 for an early metal's d and 0.7 for a metal's p."}, "notes": ["Our DFT code projects the states on free atoms' orbitals, made orthogonal by Löwdin's method, and our own script averages over energy, so counts and shares are approximate.", "A shell's centre is the mean energy of the middle 80% of its filled states, over all its element's atoms, and its marks are the means around their 10% and 90% points. Its count includes its share of the bonds, so a formally empty shell has one too.", "Energies are from the Fermi level, and states are counted down to −12 eV, or −17 for Er 5d, Ge 4s and Ge 4p. A shell may have gaps between its marks, so its centre is a mean and needn't be a level. Weight in a distant band can pull a mark far out, and the centre too.", "Densities of states are of both spins, and are converged to about 5%, except beside narrow peaks and in dips. Those at the Fermi level are averaged over about 0.1 eV, so beside a steep edge they take in its tail.", "The rest of the states lies in shells that aren't named, such as most elements' outer s, or in no orbital, as between the atoms. Most metals' empty p shells aren't projected on, so their neighbours' counts and shares take in part of that weight.", "The d shell of Er is wide enough to take in part of the neighbours' states, so its weight in the filled states and at the Fermi level can be too high.", "The remaining notes are on the crystal's structure and ground state.", "Er is calculated as trivalent, with its 4f electrons held in the core, so their moment and levels are left out. Its PAW file is pslibrary's, regenerated with an added f projector that was set by agreement with VASP."], "values": {"filled_shells": {"Er 5d": {"electrons_per_atom": 2.1, "centre_eV": -3.16, "lower_mark_eV": -7.8, "upper_mark_eV": -0.6}, "Rh 4d": {"electrons_per_atom": 8.3, "centre_eV": -2.72, "lower_mark_eV": -4.7, "upper_mark_eV": -1.2}, "Ge 4s": {"electrons_per_atom": 1.3, "centre_eV": -9.15, "lower_mark_eV": -10.5, "upper_mark_eV": -4.9}, "Ge 4p": {"electrons_per_atom": 2.8, "centre_eV": -3.3, "lower_mark_eV": -5.6, "upper_mark_eV": -0.8}}, "states_at_the_fermi_level_per_eV_per_atom": 0.48, "mean_states_per_eV_per_atom_in_ranges_from_the_fermi_level": {"−1.5 to 0 eV": 0.67, "−0.3 to 0 eV": 0.51, "0 to 0.3 eV": 0.31, "0 to 1.5 eV": 0.35}, "shares_at_the_fermi_level_percent": {"Rh 4d": 39, "Er 5d": 25, "Ge 4p": 23, "Ge 4s": 2, "the rest": 10}, "states_at_the_fermi_level_per_eV_per_atom_of_its_element": {"Er 5d": 0.52, "Rh 4d": 0.46, "Ge 4s": 0.031, "Ge 4p": 0.32}}, "structure": {"cell": {"a": 8.298}, "sites": [["Er", "8c", 0.25, 0.25, 0.25], ["Rh", "2a", 0, 0, 0], ["Rh", "12d", 0.25, 0, 0.5], ["Ge", "12e", 0.3209, 0, 0]], "relaxed_in": "r²SCAN", "starting_structure": "a calculated one from the Materials Project"}, "ground_state": {"method": "r²SCAN", "program": "our DFT code", "energy_above_hull_meV_per_atom": 0, "magnetic_order_without_4f_moments": "none"}, "notes_on_the_results": {"notes": ["Within 1.5 eV of the Fermi level the density of states, per eV and atom and averaged over about 0.1 eV, is highest (1.46) at −1.40 eV. Within 1.5 eV of the Fermi level it is lowest (0.26) at +0.25 eV."]}, "run_times": {"this_property": ["Our DFT code, r²SCAN single point with density of states (17 atoms, 6×6×6 k-mesh, 11×11×11 k-mesh for the density of states): 25 s on 16 vCPUs (AMD EPYC)."]}}